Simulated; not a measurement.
{"series": "A radical breaks one of a surface atom's bonds (the etchant: F; the surface: Si(100)-(2×1), with one F on each dimer atom; the site: 1; the atom's end groups: F₂; the atom's bonds to the solid: 2; the atom that the radical attacks: the reacting one; the earlier steps: 1 × F₂; the atom's replaced neighbours: 1 Ge; the kind of bond: one to the solid)", "what_changes": "the bond", "about": "These values are gathered from the members' own records, and the series may have further members that aren't given here. A pair of members is compared in the methods that have both. The methods disagree on it if two put it in opposite orders, each by more than any stated margin, and it's otherwise too close to tell if one is within that margin. Signs are counted likewise. A percentage is null where the mean size is within the margin. Agreement between methods doesn't show that they're right.", "quantities": [{"quantity": "the largest rise on the whole way from the reactants to the products, any desorption included, in eV", "methods_and_checks": ["Plane-wave PAW DFT on slabs in the DFT code, with no zero-point terms. A learned potential proposed the structures, r²SCAN+rVV10 converged them, and any other method is a single point on those. For five abstractions of H from silanes and germane by H or Br atoms in the gas, whose measured activation energies are 0.03 to 0.22 eV, r²SCAN+rVV10 and HSE06-D3(BJ) gave no barrier, and CCSD(T) on r²SCAN+rVV10's paths was 67% too low, so all missed our mark. The highest step of one atom's removal didn't predict the measured activation energies of eight whole etches of Si and SiO₂, and missed our mark. Three of those, all by halogens or their atoms, had a stage for which no path to a stable product was found, and the other five were off by 0.8 eV on average (about 80%). RPBE has no dispersion term, so can put a state that dispersion binds, as it does a large adsorbed molecule, far too high. The methods' agreement is therefore also counted without it. A value “on a cluster” is a hybrid's on the slab, corrected to the named method on a cluster that is cut from it, and so isn't independent of that hybrid's."], "members": [{"member": "to *Ge (a back bond)", "note": "No saddle was found. Its own record lists a doubt. Its path was found by leading the etchant in along one line, and a free one may react elsewhere first.", "r²SCAN+rVV10": 0.0}, {"member": "to *Si (a back bond)", "note": "No saddle was found. Its own record lists a doubt. A search for the etchant's first reaction there has a record of its own. Its path was found by leading the etchant in along one line, and a free one may react elsewhere first.", "r²SCAN+rVV10": 0.0}]}, {"quantity": "the reaction energy, in eV", "methods_and_checks": ["Plane-wave PAW DFT on slabs in the DFT code, with no zero-point terms. A learned potential proposed the structures, r²SCAN+rVV10 converged them, and any other method is a single point on those. For five abstractions of H from silanes and germane by H or Br atoms in the gas, whose measured activation energies are 0.03 to 0.22 eV, r²SCAN+rVV10 and HSE06-D3(BJ) gave no barrier, and CCSD(T) on r²SCAN+rVV10's paths was 67% too low, so all missed our mark. The highest step of one atom's removal didn't predict the measured activation energies of eight whole etches of Si and SiO₂, and missed our mark. Three of those, all by halogens or their atoms, had a stage for which no path to a stable product was found, and the other five were off by 0.8 eV on average (about 80%). RPBE has no dispersion term, so can put a state that dispersion binds, as it does a large adsorbed molecule, far too high. The methods' agreement is therefore also counted without it. A value “on a cluster” is a hybrid's on the slab, corrected to the named method on a cluster that is cut from it, and so isn't independent of that hybrid's."], "members": [{"member": "to *Ge (a back bond)", "note": "Its own record lists a doubt.", "r²SCAN+rVV10": -4.23, "CCSD(T) on a cluster": -4.1, "HSE06-D3(BJ)": -3.96, "rev-vdW-DF2": -4.33, "RPBE": -3.93, "ωB97M-V on a cluster": -4.15}, {"member": "to *Si (a back bond)", "note": "Its own record lists a doubt. A search for the etchant's first reaction there has a record of its own.", "r²SCAN+rVV10": -4.1, "CCSD(T) on a cluster": -3.98, "HSE06-D3(BJ)": -3.85, "rev-vdW-DF2": -4.17, "RPBE": -3.78, "ωB97M-V on a cluster": -3.98}], "agreement": {"margin": 0.03, "all methods but CCSD(T) on a cluster and RPBE and ωB97M-V on a cluster": {"on_each_member's_sign": {"agree": 2, "disagree": 0}, "on_each_pair's_order": {"agree": 1, "disagree": 0}}, "all methods": {"on_each_member's_sign": {"agree": 2, "disagree": 0}, "on_each_pair's_order": {"agree": 1, "disagree": 0}}, "HSE06-D3(BJ) against r²SCAN+rVV10": {"on_each_member's_sign": {"agree": 2, "disagree": 0}, "on_each_pair's_order": {"agree": 1, "disagree": 0}, "mean_difference": 0.26, "mean_absolute_difference_as_percent_of_the_mean_size": 6.2, "mean_absolute_difference_in_changes_between_members_as_percent_of_their_mean_size": 15.4}, "rev-vdW-DF2 against r²SCAN+rVV10": {"on_each_member's_sign": {"agree": 2, "disagree": 0}, "on_each_pair's_order": {"agree": 1, "disagree": 0}, "mean_difference": -0.085, "mean_absolute_difference_as_percent_of_the_mean_size": 2.0, "mean_absolute_difference_in_changes_between_members_as_percent_of_their_mean_size": 23.1}, "CCSD(T) on a cluster against r²SCAN+rVV10": {"on_each_member's_sign": {"agree": 2, "disagree": 0}, "on_each_pair's_order": {"agree": 1, "disagree": 0}, "mean_difference": 0.125, "mean_absolute_difference_as_percent_of_the_mean_size": 3.0, "mean_absolute_difference_in_changes_between_members_as_percent_of_their_mean_size": 7.7}, "RPBE against r²SCAN+rVV10": {"on_each_member's_sign": {"agree": 2, "disagree": 0}, "on_each_pair's_order": {"agree": 1, "disagree": 0}, "mean_difference": 0.31, "mean_absolute_difference_as_percent_of_the_mean_size": 7.4, "mean_absolute_difference_in_changes_between_members_as_percent_of_their_mean_size": 15.4}, "ωB97M-V on a cluster against r²SCAN+rVV10": {"on_each_member's_sign": {"agree": 2, "disagree": 0}, "on_each_pair's_order": {"agree": 1, "disagree": 0}, "mean_difference": 0.1, "mean_absolute_difference_as_percent_of_the_mean_size": 2.4, "mean_absolute_difference_in_changes_between_members_as_percent_of_their_mean_size": 30.8}}}]}